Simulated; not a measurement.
{"formula": "Ni3Mo2O8(SeO3)", "space_group": "P-1", "property": "surface energy and band edges", "of": {"face": "(0 0 1)", "termination": "O, with 2 O at 0.14 Å beneath it as cut"}, "method": {"name": "r²SCAN+U (U = 2.4 eV on Ni and 2.7 eV on Mo) on a slab, with HSE06 for the band edges that are marked so", "program": "dft", "known_error": "Magnets with a gap are untested, and on ten faces of other crystals ionisation energies were on average 0.8 eV too low in r²SCAN and 0.4 eV off in HSE06, and up to 1.7 and 1.1 too low. No slab in those tests had a U."}, "notes": ["The slab was started in the crystal's magnetic order, and no other was tried at the face.", "The moments are sizes, for each element's outermost atoms, however deep those lie. Each is within a sphere whose radius is about 0.4 of its atom's shortest bond, so a change in that bond at the face changes the value by that alone.", "The cut breaks 9.6 Ni–O (2.00 to 2.09 Å) bonds per nm², for the two new faces together.", "With a U, the d or f electrons at a face may have several states, and no other was sought.", "The slab is bare and stoichiometric. A learned potential (PET-OMat) chose its cut and starting positions, from which r²SCAN+U relaxed it, with its middle held. A reconstruction may have been missed.", "The remaining notes are on the crystal's structure and ground state.", "In our tests on oxides of divalent Mn or Ni, the gap in r²SCAN with a U was mostly too narrow, by up to 1.8 eV.", "r²SCAN+U can choose the wrong magnetic order, or give one to a crystal that really has none."], "caution": "The crystal's structure or ground state is in some doubt; see the notes after the results.", "structure": {"cell": {"a": 6.47, "b": 6.474, "c": 9.998, "alpha": 74.05, "beta": 86.36, "gamma": 84.83}, "sites": [["Ni", "2i", 0.037, 0.3052, 0.1268], ["Ni", "2i", 0.2281, 0.6858, 0.6135], ["Ni", "2i", 0.3317, 0.322, 0.8699], ["Mo", "2i", 0.1126, 0.711, 0.2331], ["Mo", "2i", 0.2146, 0.2842, 0.4993], ["Se", "2i", 0.4679, 0.8559, 0.8196], ["O", "2i", 0.0108, 0.3621, 0.9124], ["O", "2i", 0.066, 0.9871, 0.1908], ["O", "2i", 0.086, 0.3432, 0.3248], ["O", "2i", 0.1248, 0.6506, 0.4343], ["O", "2i", 0.203, 0.0079, 0.557], ["O", "2i", 0.2177, 0.3515, 0.6736], ["O", "2i", 0.2837, 0.6668, 0.816], ["O", "2i", 0.3317, 0.9944, 0.9163], ["O", "2i", 0.3543, 0.3084, 0.0713], ["O", "2i", 0.3736, 0.6702, 0.1951], ["O", "2i", 0.4706, 0.3191, 0.4436]], "relaxed_in": "r²SCAN+U (U = 2.4 eV on Ni and 2.7 eV on Mo)", "starting_structure": "a measured one from the Crystallography Open Database", "slab": {"atoms": 102, "thickness_A": 28.8, "surface_cell": {"a": 6.47, "b": 6.47, "gamma": 84.8}}}, "values": {"surface_energy_J_per_m2": 0.55, "ionisation_energy_eV": 7.24, "electron_affinity_eV": 4.58, "ionisation_energy_hse06_eV": 7.9, "electron_affinity_hse06_eV": 4.38, "gap_at_face_eV": 2.65, "tensile_surface_stress_averaged_over_directions_N_per_m": 1.2, "outer_atoms_move_out_from_slab_middle_A": {"O": 0.02}, "moment_within_spheres_of_topmost_atoms_μB": {"Ni": 1.67}, "their_moment_within_spheres_in_the_crystal_μB": {"Ni": 1.69}}, "ground_state": {"method": "r²SCAN+U", "program": "dft", "energy_above_hull_meV_per_atom": 0, "magnetic_order": "ferromagnetic", "kind_of_order_is_decided_in_this_method": false}, "notes_on_the_results": {"notes": ["The remaining notes are on the crystal's structure and ground state.", "The magnetic order is undecided, since the lowest states are too close to rank with confidence.", "The gap depends on the order: in r²SCAN+U and on the same k-points, another state, with opposed spins and no net moment, has a gap that is 0.14 eV wider."]}, "run_times": {"this_property": ["The learned potential PET-OMat, first guess at the structure, which DFT may not use (34 atoms): 11 s on 4 vCPUs (AMD EPYC).", "The learned potential PET-OMat, screening and relaxations of candidate slabs, 4 runs: from 2.2 min (at most 96 atoms, 1 face) to 6.3 min (at most 200 atoms, 6 faces) on 16 vCPUs, summing to 16 min.", "r²SCAN+U relaxation in a fixed cell, 8 runs (spin-polarised, cell with vacuum): from 49 s (68 atoms, 6 k-points, 5 steps) to 2.0 min (102 atoms, 6 k-points, 5 steps) on 16 vCPUs (AMD EPYC), summing to 12 min.", "r²SCAN+U single point, 15 runs (spin-polarised): from 19 s (68 atoms, 4 k-points, cell with vacuum) to 3.0 min (102 atoms, 16 k-points, cell with vacuum) on 16 vCPUs (AMD EPYC), summing to 18 min.", "r²SCAN+U single point with band energies, 5 runs (spin-polarised): from 17 s (34 atoms, 24 k-points, bands at 1 k-point) to 7.7 min (102 atoms, 12 k-points, bands at 17 k-points, cell with vacuum) on 16 vCPUs (AMD EPYC), summing to 20 min.", "HSE06 single point with band energies (34 atoms, 24 k-points, bands at 4 k-points, spin-polarised): 79 s on 32 vCPUs (AMD EPYC).", "HSE06 single point, 4 runs (68 atoms, 4 k-points, spin-polarised, cell with vacuum): 2.5 to 5.7 min each on 16 vCPUs, summing to 15 min.", "Together these used 22 vCPU-hours.", "These runs were for 4 cuts of its faces together."]}}